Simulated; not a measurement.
{"formula": "NaNpO(PO4)", "space_group": "C2/c", "property": "refractive index and optical absorption", "method": {"name": "r²SCAN by independent particles, moved to HSE06's gap, without excitons, local fields, phonons or spin–orbit coupling", "program": "dft", "known_error": "We have no test on magnets, and in our tests on 54 other crystals with direct gaps over 1.2 eV, it missed the refractive index measured below the gap by 3% on average."}, "notes": ["Spin–orbit coupling, which is left out, splits a partly filled f shell, and may change the gap and this spectrum markedly.", "The onsets share the error of HSE06's gap. We have no test on such magnets, and in our tests on four magnetic dioxides of actinides HSE06 missed the measured gap by 0.3 eV on average.", "The remaining notes are on the crystal's structure and ground state.", "A partly filled 5f shell has several states in r²SCAN, and a calculation can end in one that is up to 0.1 eV per atom above the lowest, with another gap and another ranking of the magnetic orders.", "The ground state's moments on neptunium are the spins alone, without the orbital moments that spin–orbit coupling brings. The real moments on neptunium, and their order, may be quite different, or they may vanish.", "r²SCAN puts the filled 5f levels of neptunium too high and the empty ones too low, so the real gap may be much wider than r²SCAN's, as it was by 1.5 to 2 eV in our tests of three dioxides.", "r²SCAN can choose the wrong magnetic order, or give one to a crystal that really has none."], "caution": "Some of these results are doubtful; see the notes after them.", "values": {"refractive_index_at_long_wavelengths": 1.74, "electronic_permittivity": 3.04, "refractive_index_at_589_nm": 1.78, "refractive_index_at_589_nm_by_polarisation": {"nearly perpendicular to the bc plane": 1.68, "along b": 1.71, "at 3° from c": 1.93}, "birefringence_at_long_wavelengths": 0.21, "birefringence_at_589_nm": 0.253, "abbe_number": 26, "onset_of_direct_absorption_at_1_per_μm_eV": 3.49, "onset_above_band_gap_eV": 0.28, "onset_of_direct_absorption_at_10_per_μm_eV": 3.79, "direct_absorption_at_589_nm_per_μm": 0, "efficiency_of_an_ideal_solar_cell_0.5_μm_thick_by_direct_absorption_percent": 1.4}, "structure": {"cell": {"a": 7.18, "b": 9.029, "c": 7.772, "beta": 113.69}, "sites": [["Na", "4e", 0, 0.3387, 0.25], ["Np", "4a", 0, 0, 0], ["P", "4e", 0, 0.6713, 0.25], ["O", "4e", 0, 0.0892, 0.25], ["O", "8f", 0.0954, 0.2298, 0.6444], ["O", "8f", 0.1618, 0.4314, 0.8908]], "relaxed_in": "r²SCAN", "starting_structure": "a calculated one from the Alexandria database"}, "ground_state": {"method": "r²SCAN", "program": "dft", "energy_above_hull_meV_per_atom": 21, "magnetic_order": "ferromagnetic", "kind_of_order_is_decided_in_this_method": false}, "notes_on_the_results": {"notes": ["Every transition is moved up by 1.94 eV, which makes the least direct gap 3.30 eV, as in HSE06. The band gap in HSE06 is 3.21 eV, and without phonons nothing is absorbed between the two.", "The transition across r²SCAN's least direct gap, at Γ, is forbidden or nearly so: its Kane energy 2|p|²/m is under 0.01 eV. No transition at that point up to 3.0 eV higher has a mean Kane energy of 1 eV.", "Some polarisation reaches 1 per μm at 3.47 eV, and at 3.57 eV all of them do, a spread of 0.10 eV. The first polarisation lies at 4° from c and the last perpendicular to the bc plane, 85° apart.", "Up to 10 eV, the mean ε₂, smoothed by 0.1 eV, has peaks of 1.2 at 3.9 eV and 2.2 at 8.4 eV.", "The shift exceeds the gap that it corrects, so the strength of the absorption near the edge is uncertain. Where that absorption is strong, the index is uncertain too, even at long wavelengths. In a magnet one shift for all transitions is crude, and those within an ion's own shell, which colour many such crystals, are missing. Local fields, which are strong in a molecule or a molecular ion, would lower the index most along its bonds, and can halve the birefringence. With Np, spin–orbit coupling could lower the edge by anything from almost nothing to about 1.2 eV, and no value from this spectrum is corrected for that. If p, d or f levels of Np form a band edge, spin–orbit coupling mixes them, which can brighten a weak or forbidden transition, though not one that parity forbids, and can shrink the spread between polarisations. r²SCAN misplaces the f levels of Np, so the transitions from or to them are unreliable.", "The remaining notes are on the crystal's structure and ground state.", "The magnetic order is undecided, since the lowest states are too close to rank with confidence.", "The gap depends on the order: in r²SCAN and on the same k-points, another state, with opposed spins and no net moment, has a gap that is 0.05 eV wider."]}, "run_times": {"this_property": ["HSE06 single point with band energies, 2 runs (16 atoms, 45 k-points, bands at 6 k-points, spin-polarised): 11 to 13 min each on 16 vCPUs (Intel Xeon).", "PBEsol+U single point, 2 runs (16 atoms, 12 k-points, spin-polarised): 17 s to 1.9 min each on 4 vCPUs (Intel Xeon).", "PBEsol+U search for the lowest filling of the orbitals (16 atoms, 12 k-points, spin-polarised, light settings): 4.0 min on 4 vCPUs (Intel Xeon).", "r²SCAN single point with independent-particle optics, 2 runs (16 atoms, 192 k-points, spin-polarised): 2.2 min (1 k-point for the optics, 46 empty bands) and 14 min (74 empty bands, k·p interpolation between the k-points) on 16 vCPUs (Intel Xeon).", "Together these used 11 vCPU-hours."]}}